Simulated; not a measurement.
{"formula": "TeSe2", "space_group": "R-3m", "property": "point defect", "of": {"defect": "Sb on Te's site"}, "method": {"name": "HSE06 supercell at one k-point, with the atoms held where r²SCAN+rVV10 left them after a search in PBEsol, and corrected for its size", "program": "VASP 6.6.1, with our DFT code for the band gap and the permittivities, our DFT code for the step to the valence-band top, and pydefect 0.10.1 for the correction", "known_error": "Twenty donors' levels were 0.13 eV from measured ones on average, but the eight deeper than 0.1 eV were 0.3 off and the worst 1.2. Any check of this hybrid's levels against measurement, here or in the notes, used r²SCAN's step from the supercell's highest filled level to the valence-band top. None was repeated with the hybrid's own step, which is used here. That step is calculated in our DFT code, and is taken to be the same in VASP."}, "notes": ["Charges from +1 to −1 were calculated, in a supercell of 48 atoms whose images lie 11.0 Å apart. There, at one mean-value k-point, away from Γ, VASP relaxed eight defect structures with PBEsol, and then, with r²SCAN+rVV10, the best at each charge that the defect held. A relaxation stops, often at its first step in the second functional, once it is predicted to gain under 4 meV more in the first or 8 meV in the second, and that gain is counted. One that runs out of steps may have up to 50 meV left. The size correction (after Kumagai and Oba) uses a static permittivity of 10 to 165 by axis, from our DFT code's perturbation theory with r²SCAN. That functional gives this crystal a direct gap of only 0.25 eV, so the permittivity is a rough one, from a coarse k-mesh that avoids the points of high symmetry.", "Only the nearest neighbours are listed, so longer bonds may be left out.", "The remaining notes are on the crystal's structure and ground state.", "The ground state's two gaps alone don't show whether spin–orbit coupling has inverted the bands.", "With spin–orbit coupling a gap in r²SCAN+rVV10 is usually too narrow, unless the bands are inverted, so it needn't be nearer the real one than the gap without."], "caution": "Some of these results are doubtful; see the notes after them.", "structure": {"cell": {"a": 3.937, "c": 18.792}, "sites": [["Te", "3a", 0, 0, 0], ["Se", "6c", 0, 0, 0.2448]], "relaxed_in": "r²SCAN+rVV10", "starting_structure": "a calculated one from the Alexandria database"}, "values": {"host_band_gap_eV": 0.41, "stable_charges": [1, -1], "further_charges_may_be_stable": true, "transition_levels": [{"charges": "+1/-1", "above_valence_band_eV": 0.29, "below_conduction_band_eV": 0.12}]}, "ground_state": {"method": "r²SCAN+rVV10", "program": "our DFT code", "energy_above_hull_meV_per_atom": 19, "magnetic_order": "none"}, "notes_on_the_results": {"notes": ["VASP then ran HSE06 on three of the defect's structures and on the perfect cell, with the atoms held. Those are the states that were stable in r²SCAN or might become so, and the hybrid hasn't tested any other charge. The valence-band top is the perfect cell's highest level, moved by HSE06's own step from its k-point to the true top, and the gap of 0.4 eV is HSE06's by our DFT code. These values leave out spin–orbit coupling, which narrows the ground state's gap by 0.12 eV. The step from the perfect cell's highest filled level to the valence-band top is 0.22 eV, by two HSE06 runs in our DFT code on r²SCAN+rVV10's structures: the perfect supercell at its one k-point, and the crystal's own cell on a k-mesh. Having only one k-point shifts that level, usually downwards through the exact exchange, and counting the step from it cancels that error.", "As the Fermi level rises through the gap, the defect's charge goes from +1 to −1. (+1/−1) lies 0.29 eV above the valence-band top and 0.12 eV below the conduction-band bottom. It takes more than one electron at once, but there the charge 0 lies 0.05 eV higher, so near that a negative U isn't shown.", "Counting from the valence-band top, the study from r²SCAN+rVV10's energies, in the same gap, has (+1/−1) at 0.25 eV.", "At a charge of −1, it has 6 Se at 2.85 to 2.88 Å, where Te had 6 Se at 2.82 Å. At a charge of +1, it has 6 Se at 2.71 to 2.75 Å, where Te had 6 Se at 2.82 Å.", "Not every starting structure settled in the search for a distortion that traps an electron at a charge of +1, so a lower state at a charge of 0 may have been missed.", "The remaining notes are on the crystal's structure and ground state.", "The crystal lies 19 meV per atom above another structure of this formula, one from the Materials Project in space group C2, whose strongest bonds, judged by their lengths, form chains.", "In r²SCAN+rVV10, a gap as narrow as this crystal's is often half the real one, or less."]}, "run_times": {"this_property": ["Our DFT code, r²SCAN single point, 2 runs (3 atoms): 6 s (108 k-points) and 6 s (500 k-points) on 4 vCPUs (AMD EPYC).", "Our DFT code, r²SCAN single point with band energies, 5 runs (3 atoms, 256 k-points): from 5 s (bands at 15 k-points) to 9 s (bands at 156 k-points) on 4 vCPUs (AMD EPYC), summing to 31 s.", "Our DFT code, HSE06 single point with band energies, 2 runs (3 atoms, 196 k-points, bands at 3 k-points): 26 to 27 s each on 16 vCPUs (AMD EPYC).", "Our DFT code, r²SCAN DFPT permittivity and Born charges with their ground state (3 atoms, 108 k-points): 91 s on 4 vCPUs (AMD EPYC).", "Our DFT code, r²SCAN DFPT Γ-point phonons with their ground state (3 atoms, 108 k-points): 2.6 min on 4 vCPUs (AMD EPYC).", "pydefect, finite-size charge corrections, 13 runs: 3 to 4 s each on 4 vCPUs (AMD EPYC), summing to 41 s.", "Our DFT code, HSE06 single point of the perfect supercell for the step to the valence-band top (48 atoms, 1 k-point): 54 s on 16 vCPUs (Intel Xeon).", "Our DFT code, HSE06 single point with band edges for the step to the valence-band top (3 atoms, 256 k-points): 30 s on 16 vCPUs (Intel Xeon).", "Its runs, timed or not, include those on the perfect crystal, and the semilocal search for the defect's structures."]}}